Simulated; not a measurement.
{"formula": "Sr3PdSn3Ge2", "space_group": "P-62m", "property": "orbital make-up of the electronic states", "method": {"name": "r²SCAN, with Löwdin's projections of the states", "program": "our DFT code", "known_error": "In our tests on 61 crystals, our DFT code and VASP agreed within 0.05 eV on a centre and 1 point on a share nine times in ten, but another choice of orbitals often changes a share by 10 to 60% of itself, and typically moves a centre by 0.1 eV, or by 0.3 for an early metal's d and 0.7 for a metal's p."}, "notes": ["Our DFT code projects the states on free atoms' orbitals, made orthogonal by Löwdin's method, and our own script averages over energy, so counts and shares are approximate.", "A shell's centre is the mean energy of the middle 80% of its filled states, over all its element's atoms, and its marks are the means around their 10% and 90% points. Its count includes its share of the bonds, so a formally empty shell has one too.", "Energies are from the Fermi level, and states are counted down to −12 eV, or −17 for Sn 5s, Sn 5p, Ge 4s and Ge 4p. A shell may have gaps between its marks, so its centre is a mean and needn't be a level. Weight in a distant band can pull a mark far out, and the centre too.", "Densities of states are of both spins, and are converged to about 5%, except beside narrow peaks and in dips. Those at the Fermi level are averaged over about 0.1 eV, so beside a steep edge they take in its tail.", "The rest of the states lies in shells that aren't named, such as most elements' outer s, or in no orbital, as between the atoms. Most metals' empty p shells aren't projected on, so their neighbours' counts and shares take in part of that weight.", "The empty d shell of Sr is projected on for the shares, and not for the counts.", "The d shell of Sr is wide enough to take in part of the neighbours' states, so its weight at the Fermi level can be too high.", "These states are calculated without spin–orbit coupling, which would split Sn 5p."], "values": {"filled_shells": {"Pd 4d": {"electrons_per_atom": 9.4, "centre_eV": -3.21, "lower_mark_eV": -4.1, "upper_mark_eV": -2.1}, "Sn 5s": {"electrons_per_atom": 1.6, "centre_eV": -7.27, "lower_mark_eV": -9.7, "upper_mark_eV": -2.3}, "Sn 5p": {"electrons_per_atom": 2.9, "centre_eV": -2.82, "lower_mark_eV": -6.9, "upper_mark_eV": -0.7}, "Ge 4s": {"electrons_per_atom": 1.7, "centre_eV": -8.13, "lower_mark_eV": -9.6, "upper_mark_eV": -4.0}, "Ge 4p": {"electrons_per_atom": 3.4, "centre_eV": -2.05, "lower_mark_eV": -5.2, "upper_mark_eV": -0.8}}, "states_at_the_fermi_level_per_eV_per_atom": 0.35, "mean_states_per_eV_per_atom_in_ranges_from_the_fermi_level": {"−1.5 to 0 eV": 0.49, "−0.3 to 0 eV": 0.33, "0 to 0.3 eV": 0.39, "0 to 1.5 eV": 0.43}, "shares_at_the_fermi_level_percent": {"Sn 5p": 31, "Ge 4p": 21, "Sr 4d": 20, "Pd 4d": 10, "Sn 5s": 10, "Ge 4s": 3, "the rest": 5}, "states_at_the_fermi_level_per_eV_per_atom_of_its_element": {"Sr 4d": 0.21, "Pd 4d": 0.33, "Sn 5s": 0.1, "Sn 5p": 0.33, "Ge 4s": 0.055, "Ge 4p": 0.33}}, "structure": {"cell": {"a": 7.7, "c": 4.589}, "sites": [["Sr", "3f", 0.4107, 0, 0], ["Pd", "1a", 0, 0, 0], ["Sn", "3g", 0.7617, 0, 0.5], ["Ge", "2d", "1/3", "2/3", 0.5]], "relaxed_in": "r²SCAN", "starting_structure": "a calculated one from the Alexandria database"}, "ground_state": {"method": "r²SCAN", "program": "our DFT code", "energy_above_hull_meV_per_atom": 62, "magnetic_order": "none"}, "notes_on_the_results": {"notes": ["Within 1.5 eV of the Fermi level the density of states, per eV and atom and averaged over about 0.1 eV, is highest (0.82) at −1.15 eV. Within 1.5 eV of the Fermi level it is lowest (0.29) at −0.65 eV."]}, "run_times": {"this_property": ["Our DFT code, r²SCAN single point with density of states, 2 runs (9 atoms, 288 k-points, 1,400-point k-mesh for the density of states): 28 to 37 s each on 16 vCPUs.", "Of these, the runs added for the analysis of the shells (methods run: r²SCAN) used 9.9 vCPU-minutes.", "Of these, the runs added for the analysis of the Fermi level (methods run: r²SCAN) used 7.5 vCPU-minutes.", "A calculation may also rest on runs that weren't added for it."]}}